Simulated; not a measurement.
{"formula": "CsRbNaCl3", "space_group": "P2_1/m", "property": "band gap", "method": {"name": "HSE06, without phonons or spin–orbit coupling, but for the values that name the coupling", "program": "dft"}, "caution": "The crystal's structure or ground state is in some doubt; see the notes after the results.", "structure": {"cell": {"a": 7.824, "b": 4.567, "c": 11.181, "beta": 102.44}, "sites": [["Cs", "2e", 0.3459, 0.25, 0.3254], ["Rb", "2e", 0.7613, 0.25, 0.0553], ["Na", "2e", 0.1241, 0.25, 0.6389], ["Cl", "2e", -0.0447, 0.25, 0.8265], ["Cl", "2e", 0.4362, 0.25, 0.8171], ["Cl", "2e", 0.7947, 0.25, 0.4702]], "relaxed_in": "r²SCAN+rVV10", "starting_structure": "a calculated one from the Alexandria database"}, "values": {"band_gap_eV": 5.99, "gap_type": "direct", "valence_top_at": "Γ", "conduction_bottom_at": "Γ", "least_direct_gap_eV": 5.99, "band_gap_with_spin_orbit_eV": 5.98}, "ground_state": {"method": "r²SCAN+rVV10", "program": "dft", "energy_above_hull_meV_per_atom": 36, "band_gap_eV": 5.19, "magnetic_order": "none"}, "notes_on_the_results": {"notes": ["The gap with spin–orbit coupling is HSE06's, less the 0.01 eV that the coupling takes from the gap in r²SCAN on this structure.", "The remaining notes are on the crystal's structure and ground state.", "The crystal's relaxation moved far from the starting structure."], "on_the_method": {"known_error": "In our tests on ten ionic halides to which it gave 4 to 6 eV, HSE06 was 1.1 to 2.6 eV narrower than the measured band gap."}}, "run_times": {"this_property": ["HSE06 single point with band energies (12 atoms, 18 k-points, bands at 6 k-points): 8 s on 16 vCPUs (AMD EPYC).", "r²SCAN single point, 2 runs (12 atoms): 7 s (24 k-points) and 13 s (96 k-points) on 4 vCPUs (AMD EPYC).", "r²SCAN single point with band energies (12 atoms, 24 k-points, bands at 68 k-points): 5 s on 16 vCPUs (AMD EPYC).", "r²SCAN single point with band energies (12 atoms, 24 k-points, bands at 5 k-points): 5 s on 4 vCPUs (AMD EPYC).", "r²SCAN+SOC single point with band energies (12 atoms, 24 k-points, with a search for the band edges over many further k-points): 34 s on 16 vCPUs (Intel Xeon).", "Together these used 14 vCPU-minutes.", "Of these, the runs added for a study of the band edges with spin–orbit coupling (methods run: r²SCAN, r²SCAN+SOC) used 12 vCPU-minutes.", "A calculation may also rest on runs that weren't added for it."]}}